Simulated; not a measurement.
{"formula": "ZrTaMnFe", "space_group": "F-43m", "property": "plasma frequency and Fermi velocity", "method": {"name": "r²SCAN", "program": "The DFT code and BoltzTraP2 26.3.1", "known_error": "In our tests on 28 metals, its plasma frequencies missed the measured ones by 13% in the median and were mostly too high, most of all in the magnets Fe and FeSn, at 1.7 and 2.6 times the measured."}, "notes": ["BoltzTraP2 interpolated the bands from 1056 irreducible k-points. The sums over the Fermi surface are at 300 K, without spin–orbit coupling. The plasma frequency is Drude's, unscreened. All electrons are taken to have one mean free path λ, which isn't calculated. Correlations that make electrons heavier are left out.", "These are the figures of the magnetic order that is given, and can change much with that order.", "The remaining notes are on the crystal's structure and ground state.", "r²SCAN puts the magnetic metals Cr, Fe and Co too low in energy beside many of their compounds, so one that has been made can seem unstable, most of all where that element is among its competing phases.", "r²SCAN can give a metal moments that are too large, or that the real one lacks, and can choose the wrong order."], "structure": {"cell": {"a": 6.204}, "sites": [["Zr", "4a", 0, 0, 0], ["Ta", "4b", 0.5, 0.5, 0.5], ["Mn", "4c", 0.25, 0.25, 0.25], ["Fe", "4d", 0.75, 0.75, 0.75]], "relaxed_in": "r²SCAN", "starting_structure": "a calculated one from the Alexandria database"}, "values": {"plasma_frequency_eV": 2.64, "rms_fermi_velocity_1e5_m_per_s": 3.36, "resistivity_times_mean_free_path_1e-16_ohm_m2": 26.0}, "ground_state": {"method": "r²SCAN", "program": "dft", "energy_above_hull_meV_per_atom": 147, "magnetic_order": "antiferromagnetic"}, "notes_on_the_results": {"notes": ["On their own k-mesh, these sums have 0.35 states per eV and atom at the Fermi level."]}, "run_times": {"this_property": ["r²SCAN single point with band energies, 8 runs (8 atoms, 720 k-points, spin-polarised): from 26 s (bands at 75 k-points) to 86 s (bands at 528 k-points) on 16 vCPUs (Intel Xeon), summing to 6.2 min.", "BoltzTraP2, band interpolation and Boltzmann transport, 4 runs (8 atoms, 16 bands): from 6 s (75 irreducible k-points) to 14 s (1,056 irreducible k-points) on 4 vCPUs (Intel Xeon), summing to 35 s.", "Together these used 1.7 vCPU-hours."]}}